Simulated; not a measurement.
{"material": "amorphous Sn₆₅Zn₂₃Si₁₂ oxide", "family": "amorphous oxide semiconductors", "design": {"base": "Sn", "second": "Zn", "second_percent": 23, "third": "Si", "third_percent": 12, "fourth": null, "fourth_percent": 0}, "nominal_atomic_percent": {"O": 63.9, "Si": 4.33, "Sn": 23.47, "Zn": 8.3}, "method": "One cell of this glass, which learned potentials quenched from the melt and DFT then relaxed. One cell's values scatter about the glass's. Springs kept the hot anions from pairing. So fast a quench leaves more disorder than a real glass has, and the composition may really crystallise or unmix. VASP then calculated the cells in r²SCAN+rVV10 at one k-point, without spin. A cell counts as relaxed if no force is over 0.15 eV/Å. A learned potential proposes how the ions follow a strain or a field, and directions in which it slides are pinned. That can leave one cell's modulus a fifth too high. The moduli are Voigt's averages, an upper bound. Neighbours are counted within 1.32 times the cation's usual distance to its three nearest anions, and their means are over the cations. The mean bond length averages each kind of bond's median. The formation energy is from the elements' crystals and molecules, whose runs had their own cutoff and k-meshes, with no correction. The electrons' responses are plain r²SCAN's. ε∞ is from our DFT code, by perturbation theory on a 3×3×3 mesh, with the cells as VASP had relaxed them. The ions' part of κ is VASP's, with Born charges from a finite field at one k-point. The spectrum is VASP's, of independent electrons on a 3×3×3 mesh, with the empty bands raised by HSE06's shift. Tauc's line is fitted where α is 30,000 to 200,000 per cm, and no gap is given where it ends well below the cells' lowest transitions. The index is at 633 nm, from our DFT code's ε∞, with that spectrum's dispersion.", "check_against_measurements": {"summary": "Against measurements on dense films and bulk glasses of oxides and oxynitrides, this method's mean error, and its root-mean-square error in a change, were: density 1% low and 5% (45 cases); Young's modulus 18% low and 21% (29 cases); index 1% high and 3% (34 cases); dielectric constant κ 3% low and 37% (76 cases); Tauc gap 13% low and 23% (31 cases, and 1 with no value). Over amorphous materials of all sorts, they were 1% high and 2% for 50 bond lengths, and 1% high and 13% for 53 coordination numbers. No formation energy or thermal conductivity was compared. Those cases had ε∞ from VASP's finite field at one k-point, so the index and κ with our DFT code's ε∞ haven't been compared with measurements.", "properties": {"density": {"bar": "met", "least_change_taken_as_resolved": "12%"}, "Young's modulus": {"bar": "missed, with an error in a change of 21% (23% among films), against a bar of 11% and 64% for predicting no change", "least_change_taken_as_resolved": "26%"}, "refractive index": {"bar": "missed, with an error in a change of 4.1% among films, against a bar of 3.5% and 19% for predicting no change", "least_change_taken_as_resolved": "7%"}, "dielectric constant κ": {"bar": "missed, with an error in a change of 37% (45% among films), against a bar of 15% and 90% for predicting no change", "least_change_taken_as_resolved": "57%"}, "mean bond length": {"bar": "missed, with an error in a change of 2.7% among films, against a bar of 2% and 22% for predicting no change", "least_change_taken_as_resolved": "4%"}, "mean coordination number": {"bar": "missed, with an error in a change of 13% (15% among films), against a bar of 10% and 69% for predicting no change", "least_change_taken_as_resolved": "17%"}}}, "atoms_in_the_cell": {"O": 65, "Si": 4, "Sn": 24, "Zn": 9}, "density_g_per_cm3": 5.956, "youngs_modulus_gpa": 120.522, "mean_coordination": 5.351, "mean_bond_length_angstrom": 2.029, "formation_energy_ev_per_atom": -1.856, "static_dielectric_constant": 12.771, "refractive_index": 2.028, "bulk_modulus_gpa": 101.085, "shear_modulus_gpa": 46.309, "electronic_dielectric_constant": 3.95, "hse06_gap_between_levels_at_gamma_ev": 2.608, "failures": [], "structure_from_the_learned_potential": {"cubic_cell_side_angstrom": 10.885, "positions_angstrom": {"O": [[5.307, 9.54, 9.151], [9.978, 9.538, 7.62], [8.107, 8.308, 8.824], [3.747, 1.345, 8.472], [8.343, 4.412, 6.042], [3.319, 3.607, 3.367], [5.768, 5.551, 1.065], [5.555, 2.583, 1.909], [0.769, 7.268, 2.723], [10.086, 3.577, 10.851], [1.604, 0.252, 10.161], [1.025, 4.997, 1.793], [8.078, 5.344, 8.439], [0.809, 7.012, 6.815], [0.909, 3.106, 3.647], [5.417, 1.225, 10.466], [4.504, 6.321, 3.421], [4.501, 0.251, 3.796], [5.059, 0.116, 6.549], [3.107, 7.213, 0.908], [6.143, 5.751, 6.614], [3.743, 7.109, 6.256], [2.846, 5.942, 8.955], [0.556, 1.698, 1.427], [5.571, 8.652, 3.9], [7.553, 3.508, 10.293], [2.724, 8.874, 8.674], [9.75, 0.679, 10.383], [5.36, 6.898, 9.42], [7.725, 9.948, 10.79], [0.607, 9.344, 1.27], [8.352, 4.708, 1.791], [6.066, 8.46, 6.488], [3.602, 4.223, 0.877], [8.369, 2.09, 1.46], [6.788, 0.174, 2.675], [5.963, 8.16, 1.309], [3.669, 9.923, 1.472], [7.775, 6.744, 10.772], [1.916, 3.105, 10.294], [7.608, 10.811, 7.938], [0.14, 7.161, 9.978], [9.625, 10.792, 2.907], [1.754, 5.651, 4.437], [6.486, 4.001, 3.843], [8.082, 9.908, 5.163], [4.776, 4.279, 9.425], [8.542, 7.012, 6.387], [0.878, 1.331, 8.018], [0.182, 8.772, 4.812], [1.981, 10.089, 6.401], [7.303, 6.45, 3.867], [2.996, 1.746, 5.56], [3.174, 1.623, 1.199], [2.874, 8.746, 4.004], [3.996, 3.988, 6.199], [10.634, 1.243, 5.644], [8.929, 2.678, 3.901], [0.841, 3.568, 6.485], [6.191, 2.401, 7.781], [9.742, 2.592, 8.029], [8.881, 8.11, 2.032], [6.488, 1.614, 4.979], [10.102, 5.572, 3.879], [1.425, 0.262, 3.38]], "Si": [[0.625, 5.711, 3.181], [7.793, 5.677, 6.869], [8.614, 3.485, 0.636], [0.013, 2.265, 6.937]], "Sn": [[8.998, 10.221, 9.246], [4.027, 5.871, 10.622], [1.908, 7.544, 5.278], [5.772, 0.523, 8.578], [0.239, 2.043, 10.029], [7.45, 6.743, 1.866], [3.923, 2.562, 10.269], [8.036, 8.876, 6.829], [8.411, 4.673, 4.075], [4.952, 2.167, 6.171], [10.392, 8.905, 2.948], [1.499, 7.311, 8.568], [7.092, 2.142, 3.1], [2.848, 10.773, 4.716], [1.947, 3.241, 1.741], [6.54, 8.391, 10.256], [2.27, 3.652, 5.106], [6.213, 10.436, 4.675], [10.587, 1.541, 3.507], [4.203, 8.212, 2.399], [2.326, 10.83, 8.309], [1.877, 10.879, 1.278], [5.569, 7.004, 5.081], [4.953, 4.414, 2.544]], "Zn": [[4.955, 0.631, 1.7], [6.665, 5.165, 9.967], [7.95, 3.134, 8.345], [4.331, 5.238, 7.637], [9.211, 6.684, 9.456], [4.582, 8.253, 7.821], [1.135, 7.469, 0.794], [8.347, 0.039, 1.404], [10.8, 10.218, 6.047]]}}, "structure_relaxed_by_dft": {"cubic_cell_side_angstrom": 10.857, "positions_angstrom": {"O": [[5.283, 9.524, 9.125], [9.986, 9.5, 7.617], [8.087, 8.27, 8.792], [3.745, 1.349, 8.446], [8.33, 4.374, 6.043], [3.312, 3.577, 3.356], [5.746, 5.539, 1.067], [5.556, 2.584, 1.89], [0.763, 7.259, 2.736], [10.059, 3.586, 10.812], [1.591, 0.246, 10.127], [1.018, 5.0, 1.779], [8.067, 5.322, 8.427], [0.796, 6.974, 6.798], [0.894, 3.124, 3.636], [5.414, 1.22, 10.445], [4.48, 6.301, 3.414], [4.494, 0.251, 3.775], [5.048, 0.111, 6.53], [3.092, 7.191, 0.905], [6.133, 5.73, 6.603], [3.732, 7.093, 6.24], [2.821, 5.906, 8.937], [0.536, 1.705, 1.421], [5.56, 8.627, 3.883], [7.524, 3.479, 10.271], [2.715, 8.837, 8.658], [9.722, 0.678, 10.359], [5.333, 6.882, 9.381], [7.69, 9.928, 10.75], [0.585, 9.324, 1.268], [8.319, 4.694, 1.796], [6.065, 8.446, 6.461], [3.583, 4.214, 0.874], [8.374, 2.076, 1.467], [6.777, 0.164, 2.667], [5.933, 8.142, 1.299], [3.646, 9.893, 1.449], [7.752, 6.725, 10.745], [1.904, 3.108, 10.251], [7.608, 10.786, 7.921], [0.13, 7.16, 9.963], [9.593, 10.765, 2.912], [1.752, 5.638, 4.432], [6.451, 3.982, 3.861], [8.087, 9.87, 5.136], [4.77, 4.26, 9.395], [8.533, 6.98, 6.354], [0.897, 1.327, 7.982], [0.172, 8.752, 4.816], [1.997, 10.043, 6.388], [7.27, 6.428, 3.862], [2.982, 1.743, 5.554], [3.161, 1.622, 1.192], [2.863, 8.729, 3.989], [3.999, 3.993, 6.163], [10.608, 1.253, 5.62], [8.902, 2.676, 3.9], [0.839, 3.576, 6.47], [6.185, 2.405, 7.754], [9.737, 2.579, 8.037], [8.84, 8.093, 2.038], [6.481, 1.6, 4.968], [10.065, 5.567, 3.882], [1.418, 0.276, 3.37]], "Si": [[0.619, 5.694, 3.181], [7.782, 5.652, 6.856], [8.592, 3.475, 0.639], [0.022, 2.264, 6.915]], "Sn": [[8.988, 10.176, 9.229], [4.013, 5.853, 10.593], [1.889, 7.536, 5.266], [5.771, 0.528, 8.555], [0.224, 2.054, 9.971], [7.414, 6.727, 1.863], [3.913, 2.555, 10.241], [8.038, 8.841, 6.804], [8.38, 4.658, 4.077], [4.947, 2.168, 6.148], [10.351, 8.885, 2.953], [1.485, 7.281, 8.549], [7.077, 2.133, 3.089], [2.841, 10.749, 4.7], [1.931, 3.239, 1.727], [6.515, 8.365, 10.219], [2.268, 3.648, 5.092], [6.208, 10.4, 4.659], [10.551, 1.552, 3.482], [4.181, 8.194, 2.392], [2.334, 10.795, 8.289], [1.859, 10.855, 1.269], [5.55, 6.982, 5.07], [4.937, 4.399, 2.546]], "Zn": [[4.951, 0.619, 1.672], [6.646, 5.142, 9.943], [7.94, 3.135, 8.32], [4.325, 5.235, 7.614], [9.194, 6.646, 9.449], [4.564, 8.245, 7.786], [1.131, 7.444, 0.804], [8.34, 0.03, 1.389], [10.777, 10.212, 6.035]]}}, "run_times": ["r²SCAN response to a field in our DFT code, 4 runs (97 to 102 atoms): 27 to 32 s each on one H100."]}